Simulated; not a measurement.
{"formula": "ZnCoF4", "space_group": "P2_1/c", "property": "relaxed structure and formation energy", "method": {"name": "r²SCAN+U (U = 2.3 eV on Co)", "program": "dft", "known_error": "On oxides and halides with a U in our tests, it missed measured formation enthalpies by 0.03 eV per atom and volumes by 1% on average. Its competing phases and elements may have used any of our builds. Put on one zero, their energies agreed within 0.13 meV per atom in nine of ten, but about one magnetic run in fifty ended in another state."}, "notes": ["A learned potential took the relaxation's first steps, and DFT finished it. No distortion of lower symmetry was looked for, except any that an order of spins or orbitals brings, so the crystal may be unstable against one.", "The hull is built from a list of measured and predicted phases of these elements, in the same method. Most of those were relaxed by a learned potential and then loosely by DFT, which in a few left the potential's cell as it was.", "The energies of the metals with a U, and of O₂, F₂ and Cl₂, each have a shift that is fitted to measured formation enthalpies.", "In our tests on fluorides of Cr and Co, the method favoured the metal's higher valence by about 0.2 eV per metal atom, which bears on the energy above the hull.", "A label such as F1 counts that element's sites, in the structure's order.", "The formation energy is relative to hcp Zn, Co's fitted energy and F₂'s fitted energy.", "Its gap is called direct or indirect in the zone of the magnetic cell, which is twice as large as the crystal's primitive cell and folds its bands.", "In our tests on five chlorides and bromides, the gap in r²SCAN with a U was up to 1.5 eV too narrow. We have tested no fluoride, whose gap may be several eV too narrow.", "r²SCAN+U can choose the wrong magnetic order, or give one to a crystal that really has none."], "caution": "Some of these results are doubtful; see the notes after them.", "values": {"formation_energy_eV_per_atom": -2.484, "energy_above_hull_meV_per_atom": 0, "band_gap_eV": 3.73, "gap_is_direct": true, "least_direct_gap_eV": 3.73, "density_g_per_cm3": 4.77, "volume_Å3_per_atom": 11.62, "magnetic_order": "antiferromagnetic", "kind_of_order_is_decided_in_this_method": true, "net_moment_μB_per_formula_unit": 0.0, "dimensions_of_bonding": 3, "is_polar": false, "nearest_neighbours_Å": {"Co–F": 2.02, "Zn–F": 2.02}, "neighbours": {"Zn": "6 F (2 at 2.02 and 4 at 2.04 Å) [ZnF₆ octahedron, angles 79 to 101°]", "Co": "6 F (2 at 2.02 and 4 at 2.06 Å) [CoF₆ octahedron, angles 78 to 102°]", "F1": "2 Zn at 2.02 and 2.04 Å and 1 Co at 2.06 Å", "F2": "2 Co at 2.02 and 2.06 Å and 1 Zn at 2.04 Å"}, "shortest_distances_of_other_pairs_Å": {"Zn–Co": 3.16, "Zn–Zn": 3.68, "Co–Co": 3.68}, "lowest_mixture_of_other_formulas": [{"formula": "CoF2", "space_group": "P4_2/mnm", "share_of_atoms": 0.5, "formation_energy_eV_per_atom": -2.363, "structure_is_from": "the Materials Project"}, {"formula": "ZnF2", "space_group": "P4_2/mnm", "share_of_atoms": 0.5, "formation_energy_eV_per_atom": -2.605, "structure_is_from": "the Materials Project"}], "energy_above_that_mixture_meV_per_atom": 0}, "structure": {"cell": {"a": 5.661, "b": 4.698, "c": 5.655, "beta": 112.05}, "sites": [["Zn", "2a", 0, 0, 0], ["Co", "2d", 0.5, 0, 0.5], ["F", "4e", 0.1506, 0.197, 0.345], ["F", "4e", 0.3464, 0.6944, 0.6485]], "relaxed_in": "r²SCAN+U (U = 2.3 eV on Co)", "before_relaxation": {"source": "a calculated one from the Alexandria database", "space_group": "P2_1/c", "cell": {"a": 5.757, "b": 4.764, "c": 5.751, "beta": 112.42}, "sites": [["Zn", "2a", 0, 0, 0], ["Co", "2d", 0.5, 0, 0.5], ["F", "4e", 0.1534, 0.1964, 0.3457], ["F", "4e", 0.3473, 0.6983, 0.6515]]}}, "notes_on_the_results": {"notes": ["Through its 6 F, Zn shares edges with 2 Co, and corners with 4 Zn (Zn–F–Zn 130°) and 4 Co. Through its 6 F, Co shares edges with 2 Zn, and corners with 4 Zn and 4 Co (Co–F–Co 129°).", "Learned potentials relaxed some other structures of this formula and put them higher, and DFT didn't calculate them. The nearest is in space group C2/c, and is estimated to lie about 75 meV per atom higher.", "The relaxed crystal is itself among the listed phases, one from Alexandria.", "Occupations of the d shells' natural orbitals, out of 1 for each spin, with U = 2.3 eV on Co: Co, majority 1.00 × 5 and minority 1.00 × 2, 0.09, 0.08, 0.03.", "The electrons with a U may settle in several states, and this is the lowest that a search found in this cell."]}, "run_times": {"relaxation_and_ground_state": ["The learned potential PET-OMat, first guess at the structure, which DFT may not use (12 atoms): 9 s on 4 vCPUs (AMD EPYC).", "r²SCAN+U single point, 14 runs: from 7 s (12 atoms, 64 k-points, light settings) to 40 s (24 atoms, 32 k-points, spin-polarised, light settings) on 4 vCPUs (AMD EPYC), summing to 4.7 min.", "r²SCAN+U single point, 4 runs (spin-polarised): from 9 s (24 atoms, 32 k-points, light settings) to 17 s (24 atoms, 128 k-points) on 16 vCPUs (AMD EPYC), summing to 45 s.", "r²SCAN+U search for the lowest filling of the orbitals, 2 runs (spin-polarised, light settings): 16 s (24 atoms, 8 k-points) and 77 s (12 atoms, 3×3×3 k-mesh) on 4 vCPUs (AMD EPYC).", "r²SCAN+U relaxation (12 atoms, 64 k-points, spin-polarised, 6 steps): 15 s on 16 vCPUs (AMD EPYC).", "r²SCAN+U single point with band energies, 2 runs (24 atoms, 128 k-points, spin-polarised): 14 s (bands at 11 k-points) and 20 s (bands at 64 k-points) on 16 vCPUs (AMD EPYC).", "Together these used 51 vCPU-minutes."]}}